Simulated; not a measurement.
{"formula": "NaH", "space_group": "Fm-3m", "property": "lattice thermal conductivity", "of": {"temperature_K": 300}, "method": {"name": "the phonons' Boltzmann equation with three-phonon, four-phonon and isotope scattering, and wave-like tunnelling between branches, on forces from r²SCAN", "program": "The DFT code, phono3py 4.13 and FourPhonon 1.3, with our own scripts for the force constants", "known_error": "In our test of r²SCAN near 300 K on 44 crystals that are bonded in three dimensions, it lay typically 13% above single crystals' measured values and 50% above polycrystals', and one in ten was off by a factor of 2. None of those was a metal or a magnet, or held hydrogen."}, "notes": ["The conductivity is a mean over directions, for the perfect lattice as it is at 0 K, whether or not that survives to this temperature.", "The force constants were fitted to the forces in 72 randomly displaced supercells, with Born charges found by perturbation theory with r²SCAN.", "The strongest bonds set the cubic forces' share, which says little of a loosely held atom.", "The carriers' medians are weighted by the heat that each mode carries, and that of the free path needn't be the product of the other two. These medians follow whichever modes still carry the heat, so more scattering can raise them.", "Branches are counted from the lowest at each wavevector.", "The phonons' mesh has 9,261 wavevectors, and a listed mode's share of the heat is that of all its equivalent wavevectors together. The modes nearest Γ also stand for the longer waves that the mesh misses, so their shares, and those of the lowest frequencies, depend on the mesh. The four-phonon rates are sampled at random, so the lifetime and share of a mode that is scattered mostly that way can be far off.", "Tunnelling between branches is in the conductivity, and is left out of the shares of the heat and of the medians.", "The grains' walls are taken to scatter every phonon.", "Hydrogen's zero-point motion is large, and its effect on the force constants is left out. In our test, r²SCAN gave LiH 1.5 times its measured conductivity, and NaH 3 times a pressed pellet's.", "Wavevectors q are in the reciprocal axes of the conventional cell.", "The remaining notes are on the crystal's structure and ground state.", "The gap in r²SCAN is typically 20 to 30% too narrow, by our tests."], "caution": "The crystal's structure or ground state is in some doubt; see the notes after the results.", "values": {"conductivity_W_per_m_K": 14, "isotopically_pure_conductivity_W_per_m_K": 14, "conductivity_in_100_nm_grains_W_per_m_K": 10, "frequency_below_which_heat_is_carried_in_100_nm_grains_cm-1": {"50%": 138, "90%": 188}, "percent_of_heat_by_the_lowest_three_branches_in_100_nm_grains": 98, "lattice_thermal_diffusivity_mm2_per_s": 7.1, "isochoric_heat_capacity_MJ_per_m3_K": 2.02, "heat_carriers": {"median_free_path_nm": 28, "median_speed_km_per_s": 3.0, "median_lifetime_ps": 8.4, "percent_of_heat_capacity_that_carries_half_the_heat": 4.9}, "frequency_below_which_heat_is_carried_cm-1": {"50%": 125, "90%": 181}, "percent_of_heat_by_frequency_cm-1": {"0 to 40": 16, "40 to 60": 5, "60 to 80": 5, "80 to 100": 7, "100 to 120": 14, "120 to 140": 15, "140 to 160": 16, "160 to 180": 12, "180 to 200": 6, "over 200": 4}, "percent_of_heat_by_branch": {"1": 14, "2": 47, "3": 37, "4": 0, "5": 1, "6": 0}, "modes_that_carry_the_most_heat": [{"branch": 3, "at": "q = (1/21, 1/21, 1/21)", "equivalent_wavevectors": 8, "frequency_cm-1": 36, "speed_km_per_s": 6.2, "lifetime_ps": 98, "percent_of_heat": 6.1}, {"branch": 1, "at": "q = (2/21, 0, 0)", "equivalent_wavevectors": 6, "frequency_cm-1": 27, "speed_km_per_s": 4.0, "lifetime_ps": 160, "percent_of_heat": 2.8}, {"branch": 2, "at": "q = (2/21, 0, 0)", "equivalent_wavevectors": 6, "frequency_cm-1": 27, "speed_km_per_s": 4.0, "lifetime_ps": 160, "percent_of_heat": 2.8}, {"branch": 2, "at": "q = (2/21, 2/21, 0)", "equivalent_wavevectors": 12, "frequency_cm-1": 38, "speed_km_per_s": 3.9, "lifetime_ps": 79, "percent_of_heat": 2.4}, {"branch": 3, "at": "q = (4/21, 4/21, 2/21)", "equivalent_wavevectors": 24, "frequency_cm-1": 117, "speed_km_per_s": 5.3, "lifetime_ps": 14, "percent_of_heat": 1.3}, {"branch": 3, "at": "q = (2/7, 4/21, 2/21)", "equivalent_wavevectors": 48, "frequency_cm-1": 139, "speed_km_per_s": 4.7, "lifetime_ps": 7.7, "percent_of_heat": 1.1}, {"branch": 3, "at": "q = (5/21, 1/7, 1/21)", "equivalent_wavevectors": 48, "frequency_cm-1": 112, "speed_km_per_s": 5.1, "lifetime_ps": 6.0, "percent_of_heat": 1.1}, {"branch": 2, "at": "q = (1/7, 1/21, 1/21)", "equivalent_wavevectors": 24, "frequency_cm-1": 43, "speed_km_per_s": 3.7, "lifetime_ps": 23, "percent_of_heat": 1.1}], "heat_capacity_weighted_anharmonic_linewidth_percent_of_frequency": 4.0, "cubic_forces_at_classical_thermal_displacements_percent_of_harmonic": 23, "four_phonon_percent_of_heat_carrying_phonons_scattering": 28, "tunnelling_percent_of_conductivity": 1}, "structure": {"cell": {"a": 4.796}, "sites": [["Na", "4a", 0, 0, 0], ["H", "4b", 0.5, 0.5, 0.5]], "relaxed_in": "r²SCAN", "starting_structure": "a measured one from the Crystallography Open Database"}, "ground_state": {"method": "r²SCAN", "program": "dft", "energy_above_hull_meV_per_atom": 0, "magnetic_order": "none"}, "notes_on_the_results": {"notes": ["The conductivity would be 75% higher without four-phonon scattering, and 8% lower in the relaxation-time approximation. The rise without four-phonon scattering is more than those collisions' share suggests, partly since it rests on modes with little other scattering, which are sampled coarsely.", "Our own correction for the longest sound waves, which phono3py's mesh samples poorly, gives 6% of the conductivity.", "By the fitted force constants, the lowest optical mode at Γ is 540 cm⁻¹, with 96% of its kinetic energy on H; and the lowest mode of the waves that double the cell, at L, is 128 cm⁻¹, moving the atoms mostly across the wavevector, with 100% of its kinetic energy on Na.", "A separate calculation of its harmonic spectrum, by frozen waves, found no imaginary mode at its own wavevectors.", "The remaining notes are on the crystal's structure and ground state.", "Its volume ends 5% smaller than in the measured structure from which it began, which is beyond the usual error."]}, "run_times": {"this_property": ["Drawing of randomly displaced supercells: 1 s on 4 vCPUs (AMD EPYC).", "r²SCAN single point, 72 runs: from 6 s (18 atoms, 24 k-points) to 15 s (32 atoms, 18 k-points) on 4 vCPUs (AMD EPYC), summing to 12 min.", "r²SCAN single point, 4 runs (30 atoms): from 7 s to 8 s (both of those: 32 k-points) on 16 vCPUs (AMD EPYC), summing to 29 s.", "r²SCAN DFPT permittivity and Born charges with their ground state (2 atoms, 7×7×7 k-mesh, further k-points of its own for the field's response): 6 s on 4 vCPUs (AMD EPYC).", "phono3py and FourPhonon, phonon Boltzmann transport with three-phonon scattering and randomly sampled four-phonon processes, after a fit of force constants to given forces (2 atoms, 9,261 three-phonon q-points): 1.7 min on 16 vCPUs (AMD EPYC).", "Together these used 81 vCPU-minutes."]}}